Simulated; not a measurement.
{"property": "adsorption energy", "adsorbate": "pyridine", "adsorbate_name": "pyridine", "adsorbate_formula": "C5H5N", "surface": "bare tetragonal W₂N(001), of the β-Mo₂N type", "series": ["Adsorption of pyridine on the bare (100) faces of cubic nitrides and carbides, changing the compound"], "definition": "The energy of the slab with one adsorbate, less those of the relaxed clean slab and the free adsorbate, so that a negative one means binding. It has no zero-point, thermal or spin–orbit term.", "method": "Plane-wave PAW DFT, with a dipole correction and Gaussian smearing of 0.2 eV, extrapolated to none. r²SCAN+rVV10 relaxed the slabs at a cutoff of 570 eV with a shifted 2×2 mesh, and their energies are single points with a Γ-centred 3×3 mesh. rev-vdW-DF2 and vdW-DF2 each relaxed the lowest structure and its references again, with no search of its own (so a looser form may be lower in it) and with the slab scaled to its own lattice, at 510 eV (570 for vdW-DF2). The free adsorbate is in a box, at Γ with 0.01 eV of smearing, relaxed from a conformer that the learned potential OrbMol chose. The DFT code's cutoffs are the middle of a smooth edge, and its single points have its search for lower electronic states. The slab's runs have no spin.", "slab": "The slab was cut from the bulk crystal, with 4 atomic layers. The lowest 2 are held at the bulk's places. The best arrangements from annealing with the learned potential PET-MAD-S were at most 0.01 eV lower in DFT. Its cell has 64 W and 32 N, and one adsorbate on one side, which is 0.68 per nm².", "search": "The learned potential PET-MAD with D3 and another learned potential proposed poses from 240 starts and 64 further moves. DFT took a few steps in 10 trials, and went on to relax 2. The search was for the whole molecule, and didn't look for its reactions, whose products may lie much lower. Starts were put in contact, so a barrier may lie between the gas and a structure here.", "known_errors": "Against 5 measured energies of small molecules on RuO₂, IrO₂ and TiN, r²SCAN+rVV10 failed our check. It missed them by 0.47 eV on average (41% of their mean), mostly binding too strongly. The other methods' errors in the energies were 31% in rev-vdW-DF2, 17% in vdW-DF2 and 36% in RPBE. Against the RPA on its own structures, on Cu, Ru, Mo and TiN, r²SCAN+rVV10 bound molecules more strongly by 0.42 eV on average (44%, in 38 cases), and atoms and radicals by 0.45 eV (12%, in 17). rev-vdW-DF2 did so by 21% and 13%. In 70 random cases, two searches that were at least as thorough as this one differed by over 0.05 eV in five (by up to 1.2 eV, or about 50%), and in a sixth only one of them found a minimum with the molecule whole. So a lower structure is missed in a few per cent or more. In 25 cases, 1.3 to 2 times the area moved the energy by 0.02 eV on average (1%), and 0.19 at most. On ten metallic faces two more held layers moved CO's and O's energies by 0.06 eV on average (2%), and by 0.13 at most.", "notes": ["This ordered crystal is a model of the cubic phase, whose N atoms are disordered.", "The energies here count from a higher, metastable form."], "adsorption_energy_eV": {"r²SCAN+rVV10": -3.91, "rev-vdW-DF2": -3.44, "vdW-DF2": -2.04}, "agreement": "The 3 functionals agree on the sign. They span 1.87 eV, or 48% of r²SCAN+rVV10's value.", "log10_of_the_desorption_rate_per_s": {"about": "Only an estimate, which takes the binding energy for the barrier. Its prefactor of 1e16 per second is assumed, and could be off by two or three powers of ten. Each 0.1 eV of error in the energy is about another, and r²SCAN+rVV10 mostly binds too strongly, so the true rate is probably higher, and may lie outside the range. A reaction may come first.", "150 °C": {"r²SCAN+rVV10": -31, "range_over_the_functionals": [-31, -8]}, "300 °C": {"r²SCAN+rVV10": -18, "range_over_the_functionals": [-18, -2]}}, "in_r²SCAN+rVV10": {"geometry": {"about": "A bond here is a distance within 0.4 Å of the sum of two covalent radii, or 0.3 Å with H.", "binding": "Its N is bonded to 1 W of the surface; 5 of its C are each bonded to 1 W of the surface.", "bonds_to_the_surface": {"adsorbate N (which had bonds to 2 C) to surface W (which had 2 N among its neighbours)": {"ang": [2.08], "bond_index_ICOBI": [0.62]}, "adsorbate C (which had bonds to 2 C and 1 H) to surface W (which had 2 N among its neighbours)": {"ang": [2.21], "bond_index_ICOBI": [0.6]}, "adsorbate C (which had bonds to 2 C and 1 H) to surface W (which had 3 N among its neighbours)": {"ang": [2.41, 2.41], "bond_index_ICOBI": [0.37, 0.37]}, "adsorbate C (which had bonds to 1 C, 1 H and 1 N) to surface W (which had 3 N among its neighbours)": {"ang": [2.42, 2.42], "bond_index_ICOBI": [0.33, 0.33]}}, "height_of_its_lowest_N_over_the_outermost_N_and_W_ang": 1.82, "its_most_changed_bonds_free_and_adsorbed_ang": {"C–C": [[1.388, 1.494], [1.388, 1.494], [1.389, 1.415], [1.389, 1.415]], "C–N": [[1.334, 1.414], [1.334, 1.414]]}, "largest_move_in_the_slab_but_for_H_ang": {"N": 0.47}, "shortest_distance_to_its_periodic_images_ang": 7.57}, "parts_of_the_energy_eV": {"straining_the_slab": 0.66, "straining_the_adsorbate": 2.07, "joining_the_two_in_those_shapes": -6.64}, "rVV10's_term_within_the_whole_eV": -0.65, "bader_charges_e": {"net_on_the_adsorbate's_atoms": -1.26, "at_its_closest_bonds_before_and_after": {"adsorbate N (which had bonds to 2 C)": [-1.24, -1.17], "surface W (which had 2 N among its neighbours)": [0.65, 1.1], "adsorbate C (which had bonds to 2 C and 1 H)": [-0.01, -0.23], "adsorbate C (which had bonds to 1 C, 1 H and 1 N)": [0.58, 0.2]}}, "dipole_of_the_free_adsorbate_debye": 2.27, "work_function_clean_and_covered_eV": [3.88, 3.7], "d_band_centre_of_the_clean_site_from_the_fermi_level_eV": {"W": -0.26}, "other_relaxed_structures": [{"binding": "Its N is bonded to 1 W of the surface; 5 of its C are each bonded to 1 W of the surface.", "closest_bonds": ["adsorbate N (which had bonds to 2 C) to surface W (which had 3 N among its neighbours), 2.14 Å", "adsorbate C (which had bonds to 1 C, 1 H and 1 N) to surface W (which had 2 N among its neighbours), 2.23 Å"], "energy_from_the_same_zero_eV": -3.83}], "structure": {"about": "In Å, from the slab's nearest atom, with z along the outward normal.", "cell_ang": [[12.103, 0.0, 0.0], [0.0, 12.103, 0.0], [0.0, 0.0, 27.0]], "adsorbate": ["C 2.49 -2.49 2.09", "C 1.04 -2.80 2.22", "C 0.07 -1.77 2.17", "N 0.40 -0.40 2.00", "C 1.76 -0.07 2.17", "C 2.80 -1.03 2.22", "H 3.11 -3.11 2.73", "H 0.76 -3.71 2.74", "H -0.92 -1.94 2.59", "H 1.94 0.92 2.59", "H 3.71 -0.76 2.74"], "nearest_atoms_of_the_slab": ["W 0.00 0.00 0.00", "W 2.93 -2.93 -0.03", "W 3.04 0.12 0.12", "W -0.12 -3.04 0.12", "N 1.47 -1.47 -0.14", "N 4.51 -4.51 0.33", "N -1.60 1.60 0.33", "N 4.53 1.60 0.40", "N -1.60 -4.53 0.40", "W 2.96 3.11 -0.05", "W -3.11 -2.96 -0.05", "W 6.03 0.04 -0.05", "W -0.04 -6.03 -0.05", "W -0.08 3.06 0.05", "W -3.06 0.08 0.05"]}}, "as_the_other_functionals_relaxed_it": {"rev-vdW-DF2": {"lattice_longer_by_percent": 0.4, "bond_from_its_N_to_W_ang": 2.09}, "vdW-DF2": {"lattice_longer_by_percent": 2.9, "bond_from_its_N_to_W_ang": 2.14, "note": "Relaxed again without the adsorbate, its slab ended 0.08 eV below its first form in this functional, and its energies count from that lower one."}}, "orbital_levels_from_the_vacuum_eV": {"about": "An empty level within 1.2 eV of the vacuum is left out.", "r²SCAN+rVV10": {"free_adsorbate": {"highest_filled": -6.22, "lowest_empty": -1.66}}}, "runs_below": "They are those on the slab with its adsorbate, and any that ran out of memory. The references' had like inputs, and are left out with their warnings. The first steps were stopped after six on purpose, which the DFT code can call a failure.", "run_times": ["relaxations with a learned potential, and not DFT (107 atoms): 22 s on one shared H100.", "search for poses with the learned potential PET-MAD-S 1.6.0 and D3 (107 atoms): 1,444 s on 16 vCPUs (AMD EPYC).", "r²SCAN+rVV10 first steps from several poses in the DFT code, 3 runs (107 atoms): 590 to 2,159 s each on 8 vCPUs (AMD EPYC, Intel Xeon).", "r²SCAN+rVV10 relaxation, 2 runs (107 atoms): 381 to 823 s each on 8 vCPUs (Intel Xeon).", "r²SCAN+rVV10 single point, 2 runs (107 atoms): 261 to 634 s each on 16 vCPUs (AMD EPYC).", "rev-vdW-DF2 relaxation (107 atoms): 195 s on 8 vCPUs (AMD EPYC).", "rev-vdW-DF2 single point (107 atoms): 100 s on 16 vCPUs (AMD EPYC).", "vdW-DF2 relaxation (107 atoms): 327 s on 8 vCPUs (AMD EPYC).", "vdW-DF2 single point (107 atoms): 94 s on 16 vCPUs (AMD EPYC)."]}